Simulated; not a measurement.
{"material": "NbAu₂ on ZnO(0001)", "family": "contacts to zinc oxide and gallium oxide", "design": {"semiconductor": "ZnO", "face": "(0001)", "contact": "NbAu2"}, "name": "NbAu₂ on ZnO(0001)", "semiconductor": "ZnO", "semiconductor_face": "(0001)", "contact": "NbAu2", "contact_structure": "relaxed from COD 1510446", "contact_space_group": "P6/mmm", "spin": "none, so any magnetic order is left out", "terminating_element": null, "segregated_element": null, "method": "Periodic cells of alternating semiconductor and contact, each with two interfaces and its own orientation of the contact, which takes the strain. The learned potential PET-MAD chose each cell's endings and arrangement. Our DFT code then relaxed all but the semiconductor's middle in r²SCAN (PAW, 480 eV). A barrier joins r²SCAN's Fermi level to the bulk's HSE06 band edges through the electrostatic potential in that middle, with spin–orbit coupling in the valence edge. It is the named face's, and the interface energy is the mean of that face's and the opposite one's. The interface energy is against the bulk semiconductor and the strained contact, whose strain energy is the learned potential's, at the chemical potentials given, which are in the middle of any range that is left free, and against the pure element for any added atoms. That with no reservoir has each cell at the potentials that favour it least, of those that the two crystals allow. A relaxation has settled once its forces are under 0.12 eV/Å and the next step promises under 0.03 eV, or once they are under 0.35 eV/Å and two steps have gained under 0.03 eV.", "check_against_measurements": {"summary": "This method failed its comparison with measurements on such contacts. Against published electron barriers of 28 contacts on ZnO and β-Ga₂O₃, it was 0.57 eV off (root mean square), and 0.28 eV too low on average. The difference between two contacts was 0.75 eV off, which is worse than the 0.25 eV of predicting none, as it makes barriers vary with the metal far more than measured ones do. Compounds and interface energies are unchecked. That comparison came before the search was made to favour stoichiometric faces, and a rerun of most of its cases was still worse than predicting none. The calculated gaps of ZnO and β-Ga₂O₃ are only 2.50 and 4.19 eV, against a measured 3.35 (as quoted in Allen's thesis, University of Canterbury, 2008) and 4.88 (as quoted by Mock et al., Physical Review B 96, 245205, 2017), so hole barriers are probably too low. So these values are this method's, and aren't known to be a real contact's.", "properties": {}}, "notes": ["on this polar face the barrier is rough, as the potential's slope in the semiconductor's middle is followed in a straight line to the face", "every interface is clean and at 0 K; the search lets the outer 3 to 4 Å of each crystal mix, which for a reactive metal can take up most or all of the contact, as that may be only 11 Å thick", "the search is short and can miss the lowest arrangement, and the barriers have no image lowering or band bending", "the k-mesh is shifted to leave out the zone's centre, so states at a band's very edge aren't sampled; a negative barrier means that the Fermi level lies in the band, and its size is rough", "VASP supplied the band edges' small steps from the k-mesh to the true extrema, and the spin–orbit shift", "in choosing the cells, any more or less O than a stoichiometric face has was priced at whichever end of the semiconductor's range of chemical potentials favours it least", "the search could add or remove outer atoms, so the element that meets the contact needn't be the one that usually ends this face"], "caution": "Some of these results are doubtful; see the notes after them.", "electron_barrier_eV": -0.61, "hole_barrier_eV": 3.11, "hse06_band_gap_eV": 2.5, "interface_energy_J_per_m2": -0.01, "interface_energy_with_no_reservoir_J_per_m2": 1.18, "values_are": "means over the cells", "cells_without_a_result": 0, "barrier_standard_error_eV": 0.19, "barrier_standard_error_is": "from the 0.27 eV by which such a contact's cells usually scatter", "chemical_potentials_against_the_elements_eV": {"Zn": -1.64, "O": -1.64, "Nb": -0.25, "Au": -0.13}, "cells": [{"contact_face": "(10-10)", "contact_strains_percent": [4.2, 2.3], "area_angstrom2": 27.3, "formula": "Au12Nb8O27Zn23", "electron_barrier_eV": -0.55, "hole_barrier_eV": 3.05, "interface_energy_J_per_m2": -0.93, "rough_electron_barrier_at_the_opposite_face_eV": 0.12, "depth_of_the_deepest_atom_whose_bonding_differs_from_the_bulks_angstrom": 5.5, "k_mesh": [6, 6, 1], "largest_force_eV_per_angstrom": 0.082, "relaxation_settled": true, "thickest_mixed_layer_angstrom": 0.0, "contact_atoms": 20, "contact_atoms_over_3.6_angstrom_from_the_semiconductors": 10, "structure_from_the_learned_potential": {"lattice_angstrom": [[0.0, 5.61, 0.0], [-4.858, -2.805, 0.0], [3.513, 0.665, 34.995]], "species": ["Au", "Au", "Au", "Au", "Nb", "O", "O", "O", "Zn", "Zn", "O", "O", "O", "Zn", "Zn", "Zn", "O", "O", "O", "Zn", "Zn", "Zn", "O", "O", "O", "Zn", "Zn", "Zn", "O", "O", "O", "Zn", "Zn", "Zn", "O", "O", "O", "Zn", "Zn", "Zn", "O", "O", "O", "Zn", "Zn", "Zn", "Zn", "O", "Zn", "Zn", "O", "O", "O", "O", "Nb", "Nb", "O", "Nb", "Au", "Au", "Au", "Au", "Nb", "Nb", "Au", "Au", "Au", "Au", "Nb", "Nb"], "cartesian_positions_angstrom": [[-4.394, -2.538, -13.899], [-1.995, -1.15, -13.765], [-4.419, 0.311, -13.035], [-1.94, 1.63, -13.05], [-1.634, 4.663, -11.042], [-3.207, 3.758, -10.611], [-1.618, 0.893, -10.588], [-0.032, 3.763, -10.579], [-3.239, 1.881, -9.982], [0.005, 1.859, -9.985], [-3.238, 1.873, -8.085], [-4.857, -0.935, -8.087], [-1.62, 4.677, -8.302], [-0.076, 5.567, -7.5], [-1.618, 2.893, -7.503], [-3.164, -0.041, -7.503], [-3.233, -0.002, -5.544], [-0.008, -0.002, -5.542], [-1.62, 2.814, -5.544], [-0.001, 1.871, -4.907], [-1.621, 4.675, -4.884], [-3.239, 1.871, -4.907], [0.0, 1.87, -2.929], [-1.619, 4.675, -2.929], [-3.239, 1.87, -2.929], [-3.239, 0.0, -2.296], [0.0, 0.0, -2.296], [-1.619, 2.805, -2.296], [-3.239, 0.0, -0.316], [0.0, 0.0, -0.316], [-1.619, 2.805, -0.316], [0.0, 1.87, 0.316], [-1.619, 4.675, 0.316], [-3.239, 1.87, 0.316], [0.0, 1.87, 2.296], [-1.619, 4.675, 2.296], [-3.239, 1.87, 2.296], [-3.239, 0.0, 2.929], [0.0, 0.0, 2.929], [-1.619, 2.805, 2.929], [-3.293, -0.012, 4.883], [-0.005, 0.0, 4.939], [-1.587, 2.834, 4.985], [0.003, 1.842, 5.641], [-1.636, 4.731, 5.758], [-3.218, 1.866, 5.228], [-2.664, -0.169, 7.842], [-4.531, -1.076, 7.656], [-1.164, 2.626, 8.489], [-4.488, -2.854, 8.474], [-2.87, 1.619, 8.8], [-1.274, -1.08, 9.013], [-4.365, -2.74, 10.542], [-0.983, 2.538, 10.561], [-2.785, 1.573, 11.045], [-1.297, -1.003, 11.099], [-3.149, -0.346, 11.075], [-0.011, 1.43, 11.972], [-2.206, 3.092, 13.375], [0.348, 4.298, 13.375], [-1.825, 0.37, 14.143], [-4.251, -1.021, 14.586], [-0.926, 3.736, 15.981], [-3.329, 2.295, 15.992], [-3.276, -0.45, 17.064], [-0.88, 0.926, 16.933], [0.326, 4.457, 18.548], [-2.099, 3.005, 18.542], [-2.07, 0.244, 19.506], [0.339, 1.637, 19.501]]}, "structure_relaxed_in_r2scan": {"lattice_angstrom": [[0.0, 5.61, 0.0], [-4.858, -2.805, 0.0], [3.521, 0.662, 35.055]], "species": ["Au", "Au", "Au", "Au", "Nb", "O", "O", "O", "Zn", "Zn", "O", "O", "O", "Zn", "Zn", "Zn", "O", "O", "O", "Zn", "Zn", "Zn", "O", "O", "O", "Zn", "Zn", "Zn", "O", "O", "O", "Zn", "Zn", "Zn", "O", "O", "O", "Zn", "Zn", "Zn", "O", "O", "O", "Zn", "Zn", "Zn", "Zn", "O", "Zn", "Zn", "O", "O", "O", "O", "Nb", "Nb", "O", "Nb", "Au", "Au", "Au", "Au", "Nb", "Nb", "Au", "Au", "Au", "Au", "Nb", "Nb"], "cartesian_positions_angstrom": [[-4.403, -2.536, -13.96], [-2.0, -1.144, -13.855], [-4.407, 0.331, -13.081], [-1.927, 1.642, -13.093], [-1.632, 4.662, -11.152], [-3.174, 3.774, -10.615], [-1.618, 0.87, -10.606], [-0.053, 3.769, -10.598], [-3.239, 1.875, -9.994], [0.005, 1.86, -9.995], [-3.238, 1.872, -8.096], [-4.856, -0.936, -8.097], [-1.62, 4.675, -8.224], [-0.067, 5.57, -7.498], [-1.617, 2.882, -7.499], [-3.172, -0.037, -7.499], [-3.237, 0.0, -5.53], [-0.003, -0.0, -5.529], [-1.619, 2.809, -5.53], [-0.0, 1.871, -4.908], [-1.62, 4.676, -4.894], [-3.239, 1.871, -4.908], [0.0, 1.87, -2.929], [-1.619, 4.675, -2.929], [-3.239, 1.87, -2.929], [-3.239, 0.0, -2.296], [0.0, 0.0, -2.296], [-1.619, 2.805, -2.296], [-3.239, 0.0, -0.316], [0.0, 0.0, -0.316], [-1.619, 2.805, -0.316], [0.0, 1.87, 0.316], [-1.619, 4.675, 0.316], [-3.239, 1.87, 0.316], [0.0, 1.87, 2.296], [-1.619, 4.675, 2.296], [-3.239, 1.87, 2.296], [-3.239, 0.0, 2.929], [0.0, 0.0, 2.929], [-1.619, 2.805, 2.929], [-3.277, -0.029, 4.869], [0.016, -0.019, 4.931], [-1.571, 2.818, 4.97], [0.028, 1.828, 5.655], [-1.621, 4.712, 5.742], [-3.196, 1.844, 5.26], [-2.662, -0.139, 7.846], [-4.54, -1.055, 7.662], [-1.18, 2.657, 8.479], [-4.508, -2.837, 8.469], [-2.886, 1.625, 8.833], [-1.298, -1.057, 9.049], [-4.378, -2.744, 10.527], [-1.007, 2.544, 10.535], [-2.798, 1.567, 11.038], [-1.317, -0.991, 11.116], [-3.172, -0.343, 11.018], [-0.034, 1.433, 11.943], [-2.24, 3.064, 13.352], [0.296, 4.303, 13.367], [-1.769, 0.414, 14.209], [-4.193, -0.981, 14.578], [-0.939, 3.744, 15.97], [-3.329, 2.287, 15.978], [-3.287, -0.45, 17.076], [-0.872, 0.94, 16.954], [0.327, 4.452, 18.554], [-2.098, 3.023, 18.536], [-2.068, 0.244, 19.508], [0.337, 1.633, 19.511]]}}, {"contact_face": "(11-20)", "contact_strains_percent": [2.3, 0.3], "area_angstrom2": 45.4, "formula": "Au23Nb12O45Zn44", "electron_barrier_eV": -0.67, "hole_barrier_eV": 3.16, "interface_energy_J_per_m2": 0.91, "rough_electron_barrier_at_the_opposite_face_eV": 0.37, "k_mesh": [6, 4, 1], "largest_force_eV_per_angstrom": 0.095, "relaxation_settled": true, "thickest_mixed_layer_angstrom": 1.0, "contact_atoms": 35, "contact_atoms_over_3.6_angstrom_from_the_semiconductors": 20, "structure_from_the_learned_potential": {"lattice_angstrom": [[0.0, 5.61, 0.0], [-8.097, -2.805, 0.0], [-3.399, 1.424, 37.376]], "species": ["Nb", "Nb", "Au", "Au", "Au", "Au", "Au", "Nb", "Au", "Nb", "O", "Au", "O", "O", "O", "O", "Zn", "Zn", "Zn", "Zn", "Zn", "O", "O", "O", "O", "O", "Zn", "Zn", "Zn", "Zn", "Zn", "O", "O", "O", "O", "O", "Zn", "Zn", "Zn", "Zn", "Zn", "O", "O", "O", "O", "O", "Zn", "Zn", "Zn", "Zn", "Zn", "O", "O", "O", "O", "O", "Zn", "Zn", "Zn", "Zn", "Zn", "O", "O", "O", "O", "O", "Zn", "Zn", "Zn", "Zn", "Zn", "O", "O", "O", "O", "O", "Zn", "Zn", "Zn", "Zn", "Zn", "O", "O", "O", "O", "Zn", "Zn", "Zn", "Zn", "Zn", "O", "O", "O", "O", "O", "Zn", "Zn", "Zn", "Zn", "Nb", "O", "Nb", "Au", "Au", "Au", "Au", "Au", "Au", "Nb", "Au", "Au", "Nb", "Nb", "Nb", "Au", "Au", "Au", "Au", "Nb", "Nb", "Au", "Au", "Au", "Au"], "cartesian_positions_angstrom": [[-3.17, 0.615, -15.09], [-3.146, 3.406, -15.077], [-5.875, 1.988, -14.956], [-5.747, -0.797, -15.016], [-0.534, 4.575, -14.818], [-0.492, 1.814, -14.787], [-4.138, 2.017, -12.824], [-6.73, 0.344, -12.745], [-3.274, -0.713, -12.758], [-8.104, -2.68, -12.45], [-6.598, -1.692, -12.471], [-1.432, 2.801, -12.243], [-6.43, 0.174, -10.783], [-4.763, 2.788, -10.631], [-0.106, 0.016, -10.523], [-3.19, -0.043, -10.552], [-3.066, 1.882, -10.184], [-4.856, -0.952, -10.14], [-0.203, 2.075, -10.091], [-1.713, 4.387, -10.083], [-6.375, 1.998, -10.014], [-8.09, -0.912, -8.185], [-3.199, 1.871, -8.177], [-4.888, -0.933, -8.156], [-1.618, 4.63, -8.141], [-6.48, 1.883, -8.095], [-3.248, -0.003, -7.556], [-4.813, 2.808, -7.516], [-0.025, 0.01, -7.527], [-6.472, 0.002, -7.486], [-1.622, 2.785, -7.446], [-6.478, 0.002, -5.528], [-3.239, -0.001, -5.571], [-4.852, 2.805, -5.545], [-0.007, 0.008, -5.557], [-1.618, 2.802, -5.506], [0.008, 1.865, -4.891], [-4.85, -0.936, -4.906], [-6.48, 1.88, -4.909], [-1.625, 4.686, -4.903], [-3.248, 1.855, -4.899], [0.0, 1.87, -2.929], [-4.858, -0.935, -2.929], [-6.478, 1.87, -2.929], [-1.619, 4.675, -2.929], [-3.239, 1.87, -2.929], [-6.478, 0.0, -2.296], [-3.239, 0.0, -2.296], [-4.858, 2.805, -2.296], [0.0, 0.0, -2.296], [-1.619, 2.805, -2.296], [-6.478, 0.0, -0.316], [-3.239, 0.0, -0.316], [-4.858, 2.805, -0.316], [0.0, 0.0, -0.316], [-1.619, 2.805, -0.316], [0.0, 1.87, 0.316], [-4.858, -0.935, 0.316], [-6.478, 1.87, 0.316], [-1.619, 4.675, 0.316], [-3.239, 1.87, 0.316], [0.0, 1.87, 2.296], [-4.858, -0.935, 2.296], [-6.478, 1.87, 2.296], [-1.619, 4.675, 2.296], [-3.239, 1.87, 2.296], [-6.478, 0.0, 2.929], [-3.239, 0.0, 2.929], [-4.858, 2.805, 2.929], [0.0, 0.0, 2.929], [-1.619, 2.805, 2.929], [-6.482, -0.007, 4.965], [-3.232, 0.009, 4.922], [-4.85, 2.805, 4.926], [-0.017, 0.002, 4.926], [-1.631, 2.813, 4.922], [-0.041, 1.863, 5.503], [-4.825, -0.94, 5.492], [-6.483, 1.897, 5.466], [-1.631, 4.669, 5.543], [-3.232, 1.867, 5.542], [-6.49, 1.888, 7.49], [-1.624, 4.67, 7.533], [-3.234, 1.875, 7.535], [-4.839, -0.929, 7.532], [-6.484, 0.003, 7.749], [-4.855, 2.795, 8.086], [-0.023, -0.01, 8.117], [-3.215, 0.015, 8.178], [-1.644, 2.822, 8.21], [-8.126, -0.934, 7.543], [-4.962, 2.742, 10.059], [-3.166, 0.073, 10.141], [0.029, 5.578, 10.097], [-1.706, 2.891, 10.178], [-0.283, 2.009, 11.151], [-3.255, 1.907, 11.014], [-4.629, -0.795, 11.053], [-1.651, 4.721, 11.078], [-6.5, 2.724, 11.239], [-6.531, 1.068, 12.112], [-6.461, -0.666, 13.052], [-0.891, 0.537, 13.234], [-4.074, 3.307, 13.144], [-3.73, 0.52, 13.277], [-1.262, 3.35, 13.399], [-7.809, 1.94, 15.414], [-7.878, -0.858, 15.438], [-2.718, 1.981, 15.488], [-5.313, 0.57, 15.558], [-5.332, 3.402, 15.57], [-2.639, -0.849, 15.505], [-6.437, 1.989, 17.886], [-6.432, -0.83, 17.893], [-1.031, 0.56, 17.615], [-1.042, 3.367, 17.612], [-3.746, 0.569, 17.823], [-3.757, 3.371, 17.835], [-2.417, -0.844, 20.074], [-2.476, 1.973, 20.163], [-5.115, 0.597, 20.134], [-5.138, 3.406, 20.155], [-7.843, 0.582, 19.995], [-7.895, -2.212, 20.05]]}, "structure_relaxed_in_r2scan": {"lattice_angstrom": [[0.0, 5.61, 0.0], [-8.097, -2.805, 0.0], [-3.299, 1.448, 37.38]], "species": ["Nb", "Nb", "Au", "Au", "Au", "Au", "Au", "Nb", "Au", "Nb", "O", "Au", "O", "O", "O", "O", "Zn", "Zn", "Zn", "Zn", "Zn", "O", "O", "O", "O", "O", "Zn", "Zn", "Zn", "Zn", "Zn", "O", "O", "O", "O", "O", "Zn", "Zn", "Zn", "Zn", "Zn", "O", "O", "O", "O", "O", "Zn", "Zn", "Zn", "Zn", "Zn", "O", "O", "O", "O", "O", "Zn", "Zn", "Zn", "Zn", "Zn", "O", "O", "O", "O", "O", "Zn", "Zn", "Zn", "Zn", "Zn", "O", "O", "O", "O", "O", "Zn", "Zn", "Zn", "Zn", "Zn", "O", "O", "O", "O", "Zn", "Zn", "Zn", "Zn", "Zn", "O", "O", "O", "O", "O", "Zn", "Zn", "Zn", "Zn", "Nb", "O", "Nb", "Au", "Au", "Au", "Au", "Au", "Au", "Nb", "Au", "Au", "Nb", "Nb", "Nb", "Au", "Au", "Au", "Au", "Nb", "Nb", "Au", "Au", "Au", "Au"], "cartesian_positions_angstrom": [[-3.328, 0.579, -15.134], [-3.285, 3.39, -15.103], [-5.955, 1.938, -14.931], [-5.917, -0.86, -15.078], [-0.631, 4.594, -14.808], [-0.612, 1.829, -14.752], [-4.133, 2.006, -12.829], [-6.722, 0.306, -12.742], [-3.262, -0.711, -12.761], [-8.052, -2.665, -12.455], [-6.532, -1.709, -12.39], [-1.449, 2.824, -12.215], [-6.404, 0.167, -10.76], [-4.74, 2.781, -10.563], [-0.092, 0.01, -10.519], [-3.163, -0.042, -10.496], [-3.055, 1.881, -10.17], [-4.836, -0.95, -10.14], [-0.165, 2.091, -10.118], [-1.688, 4.386, -10.077], [-6.373, 1.992, -10.011], [-8.079, -0.9, -8.2], [-3.172, 1.879, -8.147], [-4.878, -0.925, -8.133], [-1.593, 4.63, -8.119], [-6.467, 1.89, -8.075], [-3.23, -0.002, -7.573], [-4.796, 2.812, -7.531], [-0.009, 0.025, -7.535], [-6.462, 0.01, -7.49], [-1.597, 2.79, -7.435], [-6.471, 0.005, -5.52], [-3.23, 0.0, -5.566], [-4.842, 2.807, -5.54], [0.003, 0.014, -5.551], [-1.605, 2.804, -5.486], [0.019, 1.868, -4.892], [-4.84, -0.933, -4.916], [-6.47, 1.885, -4.918], [-1.616, 4.692, -4.91], [-3.239, 1.857, -4.907], [0.0, 1.87, -2.929], [-4.858, -0.935, -2.929], [-6.478, 1.87, -2.929], [-1.619, 4.675, -2.929], [-3.239, 1.87, -2.929], [-6.478, 0.0, -2.296], [-3.239, 0.0, -2.296], [-4.858, 2.805, -2.296], [0.0, 0.0, -2.296], [-1.619, 2.805, -2.296], [-6.478, 0.0, -0.316], [-3.239, 0.0, -0.316], [-4.858, 2.805, -0.316], [0.0, 0.0, -0.316], [-1.619, 2.805, -0.316], [0.0, 1.87, 0.316], [-4.858, -0.935, 0.316], [-6.478, 1.87, 0.316], [-1.619, 4.675, 0.316], [-3.239, 1.87, 0.316], [0.0, 1.87, 2.296], [-4.858, -0.935, 2.296], [-6.478, 1.87, 2.296], [-1.619, 4.675, 2.296], [-3.239, 1.87, 2.296], [-6.478, 0.0, 2.929], [-3.239, 0.0, 2.929], [-4.858, 2.805, 2.929], [0.0, 0.0, 2.929], [-1.619, 2.805, 2.929], [-6.478, -0.017, 4.945], [-3.233, -0.006, 4.912], [-4.852, 2.796, 4.918], [-0.005, -0.005, 4.914], [-1.62, 2.798, 4.911], [-0.025, 1.855, 5.528], [-4.831, -0.947, 5.519], [-6.481, 1.877, 5.498], [-1.622, 4.662, 5.536], [-3.229, 1.858, 5.536], [-6.483, 1.853, 7.512], [-1.611, 4.655, 7.511], [-3.228, 1.855, 7.513], [-4.832, -0.951, 7.543], [-6.473, -0.028, 7.89], [-4.841, 2.77, 8.104], [-0.018, -0.032, 8.147], [-3.197, 0.0, 8.188], [-1.637, 2.808, 8.203], [-8.11, -0.957, 7.55], [-4.942, 2.694, 10.078], [-3.125, 0.048, 10.136], [0.038, 5.531, 10.126], [-1.704, 2.862, 10.149], [-0.282, 2.041, 11.164], [-3.218, 1.89, 11.024], [-4.614, -0.77, 11.037], [-1.645, 4.676, 11.108], [-6.481, 2.753, 11.225], [-6.46, 1.189, 12.191], [-6.442, -0.608, 13.033], [-0.916, 0.528, 13.248], [-4.008, 3.391, 13.141], [-3.784, 0.607, 13.262], [-1.173, 3.328, 13.381], [-7.868, 1.952, 15.485], [-7.905, -0.844, 15.464], [-2.765, 2.072, 15.492], [-5.356, 0.596, 15.534], [-5.383, 3.419, 15.526], [-2.688, -0.864, 15.476], [-6.445, 2.016, 17.912], [-6.461, -0.818, 17.893], [-1.084, 0.569, 17.632], [-1.105, 3.358, 17.643], [-3.798, 0.603, 17.797], [-3.825, 3.41, 17.818], [-2.449, -0.809, 20.062], [-2.463, 1.959, 20.099], [-5.114, 0.578, 20.15], [-5.133, 3.394, 20.183], [-7.856, 0.607, 19.987], [-7.915, -2.186, 20.054]]}}], "notes_on_the_results": {"notes": ["in cell 1 one or more of the contact's atoms have at least four O neighbours, as in their oxide, which the mixed layer's thickness can miss; the barrier is that of this reacted interface", "in cell 1 the two interfaces together hold much more O than the semiconductor's formula gives, as the search could add and remove atoms; a real contact with less O to draw on could have another barrier", "at electron barriers under 0.37 eV the Fermi level is inside r²SCAN's own conduction band, whose electrons may hold the barrier up", "a negative interface energy may mean that the two crystals gain by reacting, or may come from where a free chemical potential was put in its range. The barrier is that of the arrangements found, and another search could give a different one", "the search could add or remove atoms at the chemical potentials given, as if from a reservoir, and the interface energy includes what that gained; had the two crystals been their only source, with pure elements left over, the same cells would give 1.18 J/m², or less if those elements reacted in turn"]}, "run_times": ["structure search with the learned potential PET-MAD, 2 runs (70 to 124 atoms): 330 to 622 s each on 16 vCPUs (AMD EPYC).", "r²SCAN relaxation in our DFT code, 2 runs (70 to 124 atoms): 69 to 277 s each on 16 vCPUs (AMD EPYC).", "r²SCAN single point in our DFT code (70 atoms): 153 s on 16 vCPUs (AMD EPYC).", "r²SCAN single point in our DFT code (124 atoms): 185 s on 16 vCPUs (AMD EPYC)."]}